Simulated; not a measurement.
{"material": "amorphous SiO₂/largely crystalline HfO₂ with an oxide layer of 75% Sn and 25% Ce", "family": "dipole layers between amorphous silica and largely crystalline hafnia", "design": {"dopant": "Sn", "codopant": "Ce", "share": 25}, "added_cations_1e14_per_cm2": {"Ce": 1.81, "Sn": 5.44}, "method": "Learned potentials made this structure. NEP89 quenched the two films, and PET-MAD relaxed them, and then, with every mass set to 25 u, melted the middle of the stack at 5000 K, held it at 3200 K for 4.5 ps, cooled it to 1400 K in 9 ps and then to 100 K, and relaxed it. r²SCAN at 500 eV (PAW, Γ point, dipole correction) then relaxed it for up to 12 steps, towards 0.12 eV/Å. Atoms tagged 0 stayed where the potentials put them, and those tagged 2 moved as one body. The undoped stacks' and crystalline oxides' values were calculated beforehand in the DFT code, with the same PAW files. A threshold shift is the vacuum step of a blank, which is the same stack with a layer of HfO₂, less this stack's.", "check_against_measurements": "This method missed its check: for six elements, differences between mean shifts were 0.32 V off, where 0.25 was allowed and predicting no change gives 0.44. That supports a large change's direction, and not its size. The other quantities are unchecked. No measured shift was compared for Ce. No measured shift was compared for Sn.", "limits": "There is no silicon channel, gate metal or fixed charge, and the layer was put at the interface by hand. The potentials have no explicit long-range electrostatics. PET-MAD's energies favour large dipoles more than r²SCAN's do, so it probably exaggerates differences between layers. The slab's free faces can set its gap. The melt's height is fixed by an assumed volume for each oxide, which the added thickness mostly repeats.", "note": "This is one small glass. Its step scatters from glass to glass by 0.6 to 1.2 V, depending on the layer, so only the mean of many is a prediction. A state's shares are as the DFT code divides it among the atoms, and another division would give other shares.", "zero_of_the_shifts": "The blank only adds HfO₂ to HfO₂, which should shift nothing, yet its vacuum step lies 0.26 ± 0.05 V from that of the stack with no layer, for an unknown cause. So the zero of these shifts is unsure by about that much, and those from the blank were mostly more negative than the measured ones. This layer's mean shift is negative from the blank and positive from the stack with no layer, so the calculation doesn't show which way it moves a threshold.", "threshold_shift_of_all_cells_V": {"mean": -0.17, "standard_error": 0.061, "cells": 120, "mean_from_the_stack_with_no_layer": 0.108}, "r2SCAN": {"vacuum_step_hafnia_less_silica_eV": -1.452, "slab_gap_eV": 0.818, "highest_filled_state_shares": {"O": 0.5, "Si": 0.01, "Hf": 0.02, "Sn": 0.47, "Ce": 0.0}, "lowest_empty_state_shares": {"O": 0.95, "Si": 0.0, "Hf": 0.04, "Sn": 0.01, "Ce": 0.0}, "threshold_shift_V": 0.087, "largest_force_left_eV_per_angstrom": 2.253, "dopants": {"Ce": {"effective_coordination_number": 5.0, "oxygen_bond_angstrom": 2.252, "share_of_its_oxygens_on_Si": 0.2, "share_of_its_oxygens_on_Hf": 0.5}, "Sn": {"effective_coordination_number": 4.7, "oxygen_bond_angstrom": 2.052, "share_of_its_oxygens_on_Si": 0.09, "share_of_its_oxygens_on_Hf": 0.82}}, "Si_O_Si_bridges": 43, "oxygens_on_one_Si": 10, "O_O_bonds": 1}, "structure_from_the_learned_potentials": {"cell_angstrom": [10.5, 10.5, 30.0], "elements": "O O O O O Si Si O Si Si Si Si O O O O O O Si O O O Si O Si Si O Si Si O O O O O O Si O O O O Si O O O O Si Si Si O O O Si Si Si O O O O O O O Si O O O Si O O Si Si O O Hf O O O Hf Hf O O O O Hf O O Hf O O Hf O Hf O O O Hf O O O O O Hf Hf O O O O O O O Hf O O O O O O O Hf Hf Hf Hf O O O O O Hf O O Hf Hf O O Hf Hf O O Hf Hf O Hf Hf O O Sn O Ce O Ce Sn O O O O O Sn O O O O O O O Sn O O Sn Sn", "tags": "000111011101001011000011101100111010001100010100101011000010011110001111122112112121112111222211122221122222211211121122211122222212112112111221111111111111111111111111", "positions_angstrom": [[0.65, 7.372, 8.93], [7.923, 1.244, 9.159], [8.606, 9.774, 6.146], [9.169, 8.859, 13.964], [2.778, 0.111, 11.335], [7.804, 6.741, 10.347], [7.054, 9.508, 6.588], [6.246, 5.421, 16.307], [8.225, 2.794, 9.486], [5.13, 6.235, 11.721], [3.577, 5.791, 7.521], [3.258, 10.21, 12.84], [9.646, 9.429, 8.453], [1.666, 3.479, 5.594], [8.812, 7.997, 10.42], [0.365, 2.667, 7.692], [10.196, 4.178, 12.484], [2.762, 8.52, 9.632], [6.63, 6.561, 7.324], [2.725, 1.775, 7.215], [2.504, 6.864, 6.921], [7.392, 6.573, 8.768], [2.961, 8.049, 19.864], [7.565, 10.294, 19.018], [6.424, 3.518, 11.916], [6.426, 0.661, 8.896], [5.714, 0.47, 10.329], [8.858, 5.091, 12.542], [10.016, 9.482, 6.885], [9.395, 3.806, 5.821], [1.25, 2.305, 11.919], [8.677, 5.526, 10.957], [4.869, 10.164, 12.729], [0.58, 0.2, 6.702], [5.879, 2.092, 12.438], [1.262, 1.297, 7.705], [8.175, 3.65, 8.134], [7.003, 2.709, 5.895], [7.021, 3.316, 10.424], [4.439, 6.787, 10.391], [0.353, 3.848, 6.545], [1.536, 0.612, 9.134], [5.041, 6.431, 7.612], [10.466, 0.779, 14.914], [3.737, 4.37, 6.775], [2.631, 7.148, 13.019], [5.783, 1.675, 6.204], [3.136, 2.977, 6.21], [9.663, 2.868, 10.197], [4.432, 2.27, 5.477], [2.84, 0.733, 14.012], [7.929, 3.869, 6.547], [2.863, 6.874, 10.054], [1.971, 9.893, 10.163], [6.676, 9.743, 8.161], [6.801, 7.912, 6.419], [5.627, 1.62, 7.838], [6.175, 0.134, 5.762], [6.624, 6.909, 11.485], [0.434, 5.36, 7.162], [0.163, 8.031, 6.469], [10.131, 8.488, 9.663], [0.539, 9.305, 10.7], [5.257, 4.628, 11.799], [2.613, 8.758, 13.09], [0.928, 6.899, 7.375], [2.892, 5.455, 8.952], [7.207, 5.324, 6.437], [6.006, 0.513, 11.952], [10.22, 2.704, 11.692], [9.349, 1.77, 12.668], [1.703, 6.662, 14.279], [8.71, 1.531, 19.617], [1.599, 0.11, 22.51], [10.344, 8.215, 24.52], [5.608, 3.777, 19.344], [8.744, 8.628, 20.479], [3.346, 1.526, 22.994], [5.372, 6.499, 18.67], [3.405, 6.806, 20.819], [6.848, 0.156, 24.465], [8.275, 7.48, 15.999], [10.344, 6.775, 22.997], [1.796, 9.003, 20.364], [4.703, 2.879, 17.127], [8.733, 5.426, 20.088], [5.095, 7.889, 22.707], [2.49, 4.875, 17.083], [1.47, 3.689, 20.687], [5.098, 0.746, 18.696], [5.096, 9.362, 24.095], [8.607, 5.361, 22.511], [3.346, 0.157, 24.467], [8.593, 7.887, 22.709], [10.108, 7.398, 15.141], [2.66, 7.599, 18.32], [6.075, 8.822, 17.281], [6.842, 8.215, 24.523], [5.095, 2.641, 22.703], [6.847, 5.406, 24.466], [5.096, 4.112, 24.094], [2.261, 6.742, 16.521], [9.001, 6.278, 13.613], [10.349, 5.406, 24.47], [3.346, 5.407, 24.468], [3.347, 8.217, 24.521], [8.607, 0.109, 22.511], [1.598, 5.359, 22.511], [10.348, 0.155, 24.468], [1.36, 0.396, 19.921], [9.928, 6.968, 20.924], [8.596, 2.638, 22.708], [1.962, 2.655, 18.968], [4.769, 0.268, 16.158], [3.431, 4.065, 20.513], [1.595, 7.888, 22.71], [0.192, 1.971, 20.84], [4.042, 9.229, 17.467], [3.344, 6.777, 22.996], [6.843, 6.776, 22.997], [1.596, 9.362, 24.096], [8.375, 7.443, 18.953], [6.92, 1.377, 20.91], [0.334, 4.808, 19.578], [5.101, 0.114, 22.51], [10.348, 2.965, 24.518], [8.596, 9.361, 24.096], [6.844, 2.966, 24.52], [1.599, 2.638, 22.707], [1.598, 4.111, 24.095], [8.725, 0.296, 13.926], [3.348, 2.966, 24.52], [6.876, 8.819, 21.081], [4.005, 2.489, 19.178], [6.845, 1.528, 22.995], [0.292, 6.193, 16.611], [7.516, 2.138, 17.778], [8.599, 4.111, 24.095], [5.062, 5.51, 20.299], [0.707, 8.77, 16.138], [5.778, 10.271, 20.428], [10.347, 1.525, 22.994], [5.097, 5.362, 22.509], [3.258, 1.284, 20.744], [7.24, 7.797, 14.154], [7.563, 4.154, 12.884], [1.228, 2.605, 14.085], [10.476, 3.672, 15.482], [0.632, 3.986, 17.37], [6.669, 0.328, 17.229], [8.049, 5.115, 18.16], [9.924, 10.199, 20.186], [8.576, 3.437, 20.063], [10.301, 1.199, 18.152], [4.286, 8.986, 19.611], [6.533, 3.886, 17.526], [2.286, 10.386, 18.037], [7.386, 10.39, 12.424], [6.912, 6.057, 20.892], [7.554, 0.398, 15.464], [4.228, 6.686, 13.004], [1.908, 1.923, 16.283], [3.647, 8.057, 15.982], [7.015, 6.926, 17.538], [2.09, 6.664, 11.498], [3.195, 3.333, 14.389], [3.818, 1.909, 15.593], [0.776, 0.227, 16.665]]}, "structure_after_r2SCAN": {"cell_angstrom": [10.5, 10.5, 30.0], "elements": "O O O O O Si Si O Si Si Si Si O O O O O O Si O O O Si O Si Si O Si Si O O O O O O Si O O O O Si O O O O Si Si Si O O O Si Si Si O O O O O O O Si O O O Si O O Si Si O O Hf O O O Hf Hf O O O O Hf O O Hf O O Hf O Hf O O O Hf O O O O O Hf Hf O O O O O O O Hf O O O O O O O Hf Hf Hf Hf O O O O O Hf O O Hf Hf O O Hf Hf O O Hf Hf O Hf Hf O O Sn O Ce O Ce Sn O O O O O Sn O O O O O O O Sn O O Sn Sn", "tags": "000111011101001011000011101100111010001100010100101011000010011110001111122112112121112111222211122221122222211211121122211122222212112112111221111111111111111111111111", "positions_angstrom": [[0.65, 7.372, 8.93], [7.923, 1.244, 9.159], [8.606, 9.774, 6.146], [9.688, 8.761, 13.61], [2.936, 0.06, 11.245], [7.901, 6.711, 10.301], [7.054, 9.508, 6.588], [7.258, 5.204, 16.085], [8.293, 2.774, 9.453], [5.275, 6.165, 11.656], [3.577, 5.791, 7.521], [3.538, 10.106, 12.686], [9.646, 9.429, 8.453], [1.666, 3.479, 5.594], [8.886, 7.975, 10.44], [0.365, 2.667, 7.692], [10.358, 4.122, 12.35], [2.833, 8.477, 9.579], [6.63, 6.561, 7.324], [2.725, 1.775, 7.215], [2.504, 6.864, 6.921], [7.392, 6.573, 8.768], [3.615, 7.874, 19.523], [8.282, 10.073, 18.533], [6.56, 3.458, 11.955], [6.426, 0.661, 8.896], [5.77, 0.499, 10.348], [9.023, 5.013, 12.439], [10.016, 9.482, 6.885], [9.395, 3.806, 5.821], [1.696, 2.67, 11.48], [8.764, 5.471, 10.877], [5.147, 9.987, 12.61], [0.58, 0.2, 6.702], [6.057, 2.019, 12.528], [1.262, 1.297, 7.705], [8.175, 3.65, 8.134], [7.003, 2.709, 5.895], [7.143, 3.261, 10.473], [4.558, 6.714, 10.338], [0.353, 3.848, 6.545], [1.536, 0.612, 9.134], [5.041, 6.431, 7.612], [10.951, 0.809, 14.613], [3.737, 4.37, 6.775], [2.862, 7.113, 12.898], [5.783, 1.675, 6.204], [3.136, 2.977, 6.21], [9.79, 2.909, 10.017], [4.432, 2.27, 5.477], [3.211, 0.679, 13.836], [7.929, 3.869, 6.547], [2.975, 6.844, 10.003], [2.05, 9.87, 10.106], [6.676, 9.743, 8.161], [6.801, 7.912, 6.419], [5.627, 1.62, 7.838], [6.175, 0.134, 5.762], [6.749, 6.874, 11.471], [0.434, 5.36, 7.162], [0.163, 8.031, 6.469], [10.177, 8.502, 9.654], [0.629, 9.292, 10.684], [5.4, 4.567, 11.797], [2.811, 8.711, 13.002], [0.928, 6.899, 7.375], [2.892, 5.455, 8.952], [7.207, 5.324, 6.437], [6.233, 0.476, 11.922], [10.59, 2.77, 11.394], [9.985, 1.577, 12.301], [1.992, 6.55, 14.14], [9.332, 1.254, 19.171], [2.288, -0.061, 22.147], [11.033, 8.044, 24.157], [6.272, 3.583, 19.012], [9.378, 8.52, 20.082], [4.036, 1.356, 22.631], [5.945, 6.279, 18.287], [4.072, 6.627, 20.463], [7.537, -0.014, 24.102], [8.719, 7.542, 15.782], [11.034, 6.604, 22.634], [2.474, 8.848, 20.039], [5.288, 2.782, 16.774], [9.452, 5.39, 19.849], [5.784, 7.719, 22.344], [3.026, 4.706, 16.858], [2.135, 3.518, 20.411], [5.745, 0.612, 18.363], [5.785, 9.192, 23.732], [9.296, 5.19, 22.148], [4.035, -0.014, 24.103], [9.282, 7.716, 22.346], [10.578, 7.349, 14.985], [3.24, 7.434, 18.008], [6.544, 8.697, 16.927], [7.531, 8.045, 24.16], [5.784, 2.47, 22.34], [7.536, 5.235, 24.103], [5.785, 3.941, 23.731], [2.756, 6.528, 16.267], [9.234, 6.218, 13.491], [11.038, 5.235, 24.107], [4.035, 5.237, 24.105], [4.036, 8.046, 24.158], [9.296, -0.061, 22.148], [2.287, 5.189, 22.148], [11.037, -0.016, 24.105], [2.068, 0.229, 19.644], [10.615, 6.897, 20.543], [9.285, 2.467, 22.345], [2.588, 2.436, 18.739], [5.238, 0.199, 15.835], [4.102, 3.881, 20.171], [2.284, 7.717, 22.347], [0.775, 1.817, 20.509], [4.513, 9.104, 17.066], [4.033, 6.606, 22.632], [7.532, 6.606, 22.634], [2.285, 9.191, 23.733], [8.959, 7.137, 18.637], [7.617, 1.184, 20.507], [0.931, 4.628, 19.393], [5.79, -0.057, 22.147], [11.037, 2.794, 24.155], [9.285, 9.19, 23.733], [7.533, 2.796, 24.156], [2.288, 2.467, 22.343], [2.287, 3.94, 23.732], [9.292, 0.212, 13.599], [4.037, 2.795, 24.157], [7.518, 8.695, 20.652], [4.623, 2.334, 18.804], [7.534, 1.357, 22.632], [0.786, 6.139, 16.455], [8.086, 1.937, 17.409], [9.288, 3.941, 23.732], [5.709, 5.298, 19.98], [1.072, 8.788, 15.888], [6.331, 10.132, 20.105], [11.036, 1.354, 22.631], [5.786, 5.192, 22.146], [4.011, 1.055, 20.386], [7.78, 7.82, 13.859], [7.743, 4.088, 12.89], [1.733, 2.614, 13.674], [11.076, 3.698, 15.153], [1.142, 3.732, 17.082], [7.174, 0.176, 16.854], [8.88, 4.423, 18.116], [10.597, 10.053, 19.709], [9.21, 3.352, 19.373], [10.801, 1.264, 17.71], [4.913, 8.828, 19.229], [7.115, 3.662, 17.174], [2.811, 10.276, 17.7], [7.69, 10.45, 12.272], [7.564, 5.927, 20.535], [8.093, 0.215, 15.14], [4.428, 6.653, 12.944], [2.466, 1.918, 16.034], [4.061, 7.927, 15.632], [7.499, 6.903, 17.256], [2.232, 6.621, 11.45], [3.755, 3.304, 14.062], [4.352, 1.875, 15.222], [1.311, 0.233, 16.31]]}, "run_times": ["melt and quench of 2 cells with the learned potential PET-MAD, 64 runs (168 atoms): 2,030 to 7,468 s each on 4 vCPUs (AMD EPYC, Intel Xeon).", "r²SCAN relaxation, 128 runs (168 atoms): 374 to 7,427 s each on 16 vCPUs (AMD EPYC, Intel Xeon).", "HSE06 single point, 3 runs (168 atoms): 549 to 1,929 s each on 16 vCPUs (AMD EPYC, Intel Xeon)."]}